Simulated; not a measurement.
{"formula": "Ba3LaInS6", "space_group": "R-3c", "property": "large polarons", "method": {"name": "r²SCAN+rVV10, by Fröhlich's model and Feynman's solution of it, from the band masses, the Born charges and the vibrations at Γ, with the response to a field in r²SCAN", "program": "dft", "known_error": "In our tests on six simple semiconductors and halides, the electrons' coupling lay within 20% of the value that follows from measurements in five (listed by Devreese, arXiv:cond-mat/0004497) and was half of it in CuCl (whose measured phonon we took from memory), and holes, edges of d or f bands and compounds of Pb, Bi or Po weren't tested."}, "notes": ["Spin–orbit coupling is left out. Where an edge is made of the levels of In, other than s levels, it can change that carrier's mass severalfold, and the other values change with the mass.", "Masses are in electron masses, at the polar phonons' energy from each band edge, and α is the Fröhlich coupling. The model leaves out short-range forces, which can trap a carrier whatever its α.", "Here k is in the reciprocal vectors of the cell that is given.", "The remaining notes are on the crystal's structure and ground state.", "The gap in r²SCAN+rVV10 is typically 20 to 30% too narrow, by our tests."], "values": {"electron_frohlich_coupling": 1.65, "electron_polaron_binding_meV": 56, "electron_polaron_mass_m_e": 0.64, "hole_frohlich_coupling": null, "hole_polaron_binding_meV": null, "hole_polaron_mass_m_e": null, "mean_longitudinal_polar_phonon_meV": 33}, "structure": {"cell": {"a": 12.141, "c": 14.146}, "sites": [["Ba", "18e", 0.3788, 0, 0.25], ["La", "6a", 0, 0, 0.25], ["In", "6b", 0, 0, 0], ["S", "36f", 0.0274, 0.1869, 0.388]], "relaxed_in": "r²SCAN+rVV10", "starting_structure": "a guess, made by putting other elements into another crystal's structure, and relaxing or resizing it with learned potentials"}, "ground_state": {"method": "r²SCAN+rVV10", "program": "dft", "energy_above_hull_meV_per_atom": 0, "magnetic_order": "none"}, "notes_on_the_results": {"notes": ["ε∞ is 5.42 and ε₀ is 14.9, and 1/ε∞ − 1/ε₀, as a mean over directions, is 0.117. The longitudinal polar modes that screen most lie between 24 and 37 meV.", "Electrons, at Γ: the conductivity mass is 0.47, and α uses ⟨√m⟩² = 0.47. Summed over the polar modes, α is 1.65, and with a mean phonon of 33 meV the length √(ħ/2mω) is 15.6 Å. The polaron is bound by 55.8 meV, and its mass is 0.64.", "Holes, at the zone-boundary point k = (0.5, 0.5, 0): the conductivity mass is 1.4, and α uses ⟨√m⟩² = 1.8. Summed over the polar modes, α is 3.19, and with a mean phonon of 33 meV the length √(ħ/2mω) is 8.0 Å. The polaron is bound by 111 meV, and its mass is 4.3. With the band's anisotropy, the coupling is taken to add to the polaron's mass as α = 4.50 would in a round band. By direction and band, the masses run from about 0.55 to 5.2 or more, so one mass stands for them only roughly. None of these numbers for the holes counts as a value, since in r²SCAN+rVV10 another valley at Γ, or a flat stretch of the band, lies within 0.05 eV of their edge, and the model leaves that out."]}, "run_times": {"this_property": ["r²SCAN+rVV10 finite-difference Γ-point phonons with their ground state (22 atoms, 32 k-points): 1.8 min on 16 vCPUs (AMD EPYC).", "r²SCAN DFPT permittivity and Born charges with their ground state (22 atoms, 32 k-points, further k-points of its own for the field's response): 25 s on 16 vCPUs (AMD EPYC).", "r²SCAN+rVV10 single point with band energies, 2 runs (22 atoms, 3×3×3 k-mesh): 22 s (bands at 56 k-points) and 24 s (bands at 105 k-points) on 16 vCPUs (AMD EPYC).", "r²SCAN+rVV10 single point with band energies, 2 runs (22 atoms, 3×3×3 k-mesh, bands at 3 k-points): 17 to 18 s each on 4 vCPUs (AMD EPYC).", "Together these used 49 vCPU-minutes."]}}